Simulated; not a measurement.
{"formula": "Sr2LaBiO6", "space_group": "P2_1/c", "property": "Seebeck coefficient against doping and temperature", "of": {"carriers": "electrons"}, "method": {"name": "Boltzmann equation at a constant relaxation time, on HSE06's bands with spin–orbit coupling, as our own script fitted them to its levels and r²SCAN's", "program": "The DFT code and BoltzTraP2 26.3.1", "known_error": "In our only tests with gaps over 1 eV in r²SCAN, on three oxides and TiCoSb, whose gaps reach 2.2 eV, it fell short of all 14 measured coefficients, typically by a third."}, "notes": ["BoltzTraP2 interpolated the bands from 227 k-points that symmetry leaves distinct, and misses further points near the edges by about 2 meV.", "Each mass is that of one parabolic band with as many electrons and the same conductivity or Seebeck coefficient.", "The values without an axis are for grains of all orientations side by side. In so low a symmetry the axes are the conductivity's principal ones, which are found anew at each doping and temperature.", "While one sign of carrier conducts, the coefficient depends on how the relaxation time changes with energy, and not on its length. The second set of values has scattering in proportion to the density of states, which in doped crystals missed measurements by more, nearly always falling short, and sometimes had the wrong sign.", "Doping only moves the Fermi level in the static crystal's bands, which is crude at 10²¹ per cm³. Phonon drag and polarons are left out, and whether the crystal can be so doped or so heated isn't calculated.", "The remaining notes are on the crystal's structure and ground state.", "The gap in r²SCAN is typically 20 to 30% too narrow, by our tests."], "caution": "The crystal's structure or ground state is in some doubt; see the notes after the results.", "values": {"net_doping_per_cm3": [1e+18, 1e+19, 1e+20, 1e+21], "seebeck_coefficient_microvolt_per_K": {"300 K": [-428, -236, -101, -43], "600 K": [-555, -360, -194, -83], "900 K": [-640, -443, -259, -113]}, "seebeck_coefficient_with_scattering_by_density_of_states_microvolt_per_K": {"300 K": [-369, -181, -29, -7], "600 K": [-460, -265, -90, -19], "900 K": [-526, -330, -146, -34]}, "seebeck_coefficient_by_axis_microvolt_per_K": {"best conducting": {"300 K": [-428, -237, -99, -43], "600 K": [-551, -357, -189, -81], "900 K": [-634, -437, -253, -108]}, "second": {"300 K": [-427, -236, -102, -43], "600 K": [-555, -361, -194, -83], "900 K": [-641, -444, -260, -115]}, "third": {"300 K": [-428, -237, -105, -44], "600 K": [-560, -365, -199, -85], "900 K": [-646, -449, -265, -117]}}, "conductivity_over_relaxation_time_1e18_per_ohm_m_s": {"300 K": [0.047, 0.47, 4.3, 33], "600 K": [0.043, 0.42, 4.0, 31], "900 K": [0.037, 0.37, 3.6, 28]}, "conductivity_over_relaxation_time_by_axis_1e18_per_ohm_m_s": {"best conducting": {"300 K": [0.054, 0.53, 4.9, 35], "600 K": [0.048, 0.48, 4.5, 33], "900 K": [0.041, 0.41, 3.9, 30]}, "second": {"300 K": [0.047, 0.46, 4.3, 33], "600 K": [0.042, 0.42, 4.0, 31], "900 K": [0.037, 0.37, 3.6, 29]}, "third": {"300 K": [0.04, 0.4, 3.7, 31], "600 K": [0.037, 0.37, 3.6, 29], "900 K": [0.034, 0.34, 3.2, 27]}}, "fermi_level_above_the_conduction_band_bottom_eV": {"300 K": [-0.06, 0.0, 0.12, 0.33], "600 K": [-0.19, -0.07, 0.08, 0.31], "900 K": [-0.35, -0.17, 0.02, 0.29]}, "conductivity_mass_in_electron_masses": {"300 K": [0.6, 0.6, 0.65, 0.86], "600 K": [0.66, 0.67, 0.7, 0.91], "900 K": [0.75, 0.76, 0.79, 0.99]}, "seebeck_mass_in_electron_masses": {"300 K": [0.6, 0.61, 0.79, 1.4], "600 K": [0.81, 0.82, 0.98, 1.4], "900 K": [1.0, 1.0, 1.1, 1.4]}, "highest_power_factor_over_relaxation_time_1e10_W_per_m_K2_s": {"300 K": 7.1, "600 K": 22, "900 K": 38}, "doping_at_that_power_factor_per_cm3": {"300 K": 4e+20, "600 K": 6e+20, "900 K": 7e+20}, "seebeck_coefficient_at_that_power_factor_microvolt_per_K": {"300 K": -67, "600 K": -106, "900 K": -135}, "with_a_coefficient_of_at_least_100_microvolt_per_K": {"highest_power_factor_over_relaxation_time_1e10_W_per_m_K2_s": {"300 K": 4.5}, "doping_at_that_power_factor_per_cm3": {"300 K": 1e+20}, "seebeck_coefficient_at_that_power_factor_microvolt_per_K": {"300 K": -100}}, "gap_of_these_bands_eV": 3.49}, "structure": {"cell": {"a": 5.986, "b": 6.184, "c": 10.441, "beta": 124.68}, "sites": [["Sr", "4e", 0.2628, 0.0493, 0.7484], ["La", "2a", 0, 0, 0], ["Bi", "2d", 0.5, 0, 0.5], ["O", "4e", 0.1603, 0.0468, 0.2675], ["O", "4e", 0.2681, 0.6883, 0.0521], ["O", "4e", 0.3797, 0.2186, 0.0624]], "relaxed_in": "r²SCAN", "starting_structure": "a calculated one from the Materials Project"}, "ground_state": {"method": "r²SCAN", "program": "dft", "energy_above_hull_meV_per_atom": 0, "magnetic_order": "none"}, "notes_on_the_results": {"notes": ["The bands are r²SCAN's, corrected by a fit to HSE06's own levels at 48 k-points. Near the edges the fit misses a point that is left out of it by about 11 meV, on average.", "The bands have a gap of 3.49 eV, against a gap of 2.52 eV in r²SCAN with spin–orbit coupling. HSE06 places f bands only roughly, so these results would be unreliable if the narrow f bands of La lay near a band edge, which this calculation doesn't tell.", "Within 0.3 eV of their bottom, the conduction bands have minima at Γ (one valley) and at the zone-boundary point k = (0.5, 0.5, −0.5) (one valley, shared by 2 bands, 0.14 eV higher). Here k is in the reciprocal axes of the conventional cell. Near the valence band's top the fit misses one of HSE06's own levels by 29 meV. Valleys with a barrier of under 15 meV between them count as one.", "The highest power factor is sought among the dopings of 10¹⁷ to 10²¹ per cm³ that give the coefficient the carriers' own sign, and leave the Fermi level within 0.5 eV of the gap. At 300 K its coefficient is under 100 μV/K in size, so the carriers' own conduction of heat would leave a poor thermoelectric.", "The remaining notes are on the crystal's structure and ground state.", "Learned potentials relaxed some other structures of this formula and put them higher, and DFT didn't calculate them, so one may still be lower."]}, "run_times": {"this_property": ["r²SCAN+SOC single point with band energies, 7 runs (20 atoms, 36 k-points): from 18 s (bands at 9 k-points) to 57 s (bands at 78 k-points) on 16 vCPUs, summing to 4.2 min.", "Gaussian-process model of a hybrid's correction to the bands, 4 runs: 1 to 3 s each on 4 vCPUs (AMD EPYC), summing to 9 s.", "HSE06+SOC single point with band energies, 2 runs (20 atoms, 12 k-points, light settings): 2.3 min (bands at 12 k-points) and 2.7 min (bands at 18 k-points) on 32 vCPUs (AMD EPYC).", "HSE06+SOC single point with band energies (20 atoms, 12 k-points, bands at 12 k-points, light settings): 77 s on 32 vCPUs (AMD EPYC).", "BoltzTraP2, band interpolation and Boltzmann transport (20 atoms, 20 bands, 227 irreducible k-points): 7 s on 4 vCPUs (AMD EPYC).", "BoltzTraP2, band interpolation and search for valleys (20 atoms, 20 bands, 227 irreducible k-points): 3 s on 4 vCPUs (AMD EPYC).", "Together these used 4.5 vCPU-hours."]}}